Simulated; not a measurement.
{"formula": "Am2O2Cl", "space_group": "P-3m1", "property": "optical response and colour of a metal", "method": {"name": "r²SCAN", "program": "dft", "known_error": "In our tests on 21 metals, its reflectance near 633 nm missed the measured one by 4 percentage points in the median, but by 19 to 28 in copper, TiN and AuAl₂, and in an earlier test by 38 in VN."}, "notes": ["The spectrum is that of independent particles, without local fields or spin–orbit coupling. The free electrons' damping isn't calculated, but taken as 0.1 eV. The transitions between bands are smeared by 0.1 eV, and their lifetimes, which would smooth peaks and dips, are left out.", "A reflectance is a flat surface's at normal incidence, and the colour is that of its mirror reflection in daylight. They and ε are means over polarisations. The film is free-standing and has that mean ε, and the sunlight is AM1.5G. The sphere is far smaller than the wavelength, and a value for a range is a mean over photon energy.", "These are the figures of the magnetic order that is given, and can change much with that order. The plasma energy and colour can be far off if the moments are false. Correlation, which makes the electrons of a narrow f band heavier, is left out, so the real plasma energies are probably lower. r²SCAN misplaces the f levels of Am, so the transitions from or to them are unreliable.", "The lowest plasmon is taken as the first energy at which ε₁ rises through zero with an ε₂ under 2, or under 5 if that zero is sharp. The strongest peak of energy loss can lie far higher. Over 8 eV ε₁ often grazes zero, so the plasmon can be many eV wide, and another zero could have counted. Its energy hasn't been tested against measurement.", "The remaining notes are on the crystal's structure and ground state.", "Nearly all the compounds of Am from which the hull is built are copies of like elements' compounds, so a missing competing phase is likelier than usual.", "A partly filled 5f shell has several states in r²SCAN, and a calculation can end in one that is up to 0.1 eV per atom above the lowest, with another gap and another ranking of the magnetic orders. In our tests, r²SCAN's volumes for metals with moments on americium ran from 4 to 15% too large. In our tests against measurement, r²SCAN bound trivalent americium too weakly, by about 0.8 eV for each Am atom, and tetravalent by 0.4. So it can make americium divalent where it really isn't.", "The ground state's moments on americium are the spins alone, without the orbital moments that spin–orbit coupling brings. In trivalent americium, the usual kind, the orbital moment cancels the spin, so americium may really have no moment.", "DFT can miss strong correlation in the 5f bands of americium, so the real states at the Fermi level may be quite different.", "Without a U, r²SCAN can turn an insulating oxide or halide with moments into a metal.", "r²SCAN can give a metal moments that are too large, or that the real one lacks, and can choose the wrong order."], "caution": "The crystal's structure or ground state is in some doubt; see the notes after the results.", "structure": {"cell": {"a": 3.961, "c": 7.168}, "sites": [["Am", "2d", "1/3", "2/3", 0.3009], ["O", "2d", "1/3", "2/3", 0.6279], ["Cl", "1a", 0, 0, 0]], "relaxed_in": "r²SCAN", "starting_structure": "a guess, made by putting other elements into another crystal's structure, with its cell estimated from like compounds, by learned potentials and a fit to DFT's volumes"}, "values": {"unscreened_plasma_energy_of_free_electrons_eV": 1.06, "least_unscreened_plasma_energy_over_polarisations_eV": 0.89, "polarisation_of_plasmon_and_onset": "across c", "lowest_plasmon_eV": 13.29, "interband_onset_eV": null, "reflectance_percent": {"450 nm": 17, "550 nm": 16, "633 nm": 15, "650 nm": 15}, "permittivity_at_633_nm": {"ε1": 5.0, "ε2": 1.2}, "interband_ε2": {"0.5 eV": 7.2, "0.75 eV": 5.3, "1 eV": 2.4, "1.25 eV": 0.75, "1.5 eV": 0.31, "2 eV": 1.2, "3 eV": 2.2, "5 eV": 1.7}, "colour_CIELAB": {"L*": 47, "a*": -1, "b*": -2, "C*": 3}, "sunlight_absorbed_by_an_opaque_piece_percent": 83, "daylight_through_a_10_nm_film_percent": 82, "width_of_hyperbolic_range_eV": 0.0, "absorption_of_a_small_sphere_in_water_um2_per_um3": {"400 to 700 nm": 5.9, "700 to 1350 nm": 4.0}, "mean_interband_ε2_from_800_to_2500_nm": 3.0}, "ground_state": {"method": "r²SCAN", "program": "dft", "energy_above_hull_meV_per_atom": 0, "magnetic_order": "ferromagnetic", "kind_of_order_is_decided_in_this_method": false}, "notes_on_the_results": {"notes": ["The DFT code chose how many empty bands to sum for the spectrum, and its ε₁ includes the higher ones' part at each photon energy. The spectrum's run starts from the saved density of an earlier SCF, which was checked to have the ground state's energy and moments. That SCF may have taken several tries, with other starts or solvers. Those count in the run's time, but not in its input, iterations or warnings.", "The free electrons' plasma energy is 1.06 eV (1.1 across c and 0.9 along c). The plasmon is given for light polarised across c, where the crystal conducts best. That polarisation's ε₁ first rises through zero at 0.62 eV, but with an ε₂ of 4.4 that is too damped to count as a plasmon. With such a loss a zero counts only if its width is under a fifth of its energy, and this one's width is 0.23 eV, which depends on the assumed damping. The lowest zero that is sharp, or has little loss, is the plasmon at 13.29 eV. By axis, the lowest plasmons are: none under 8 eV (a zero at 0.62 eV is too damped) across c and 0.88 eV (a zero at 0.36 eV is too damped) along c.", "Up to 8 eV, the mean ε₂ of the transitions between bands has a local peak of 2.7 at 4.0 eV. For light polarised across c, the ε₂ of the transitions between bands is already over 1 at 0.3 eV, the lowest energy that is looked at, so no onset is given. But it falls under 1 higher up. Counting only energies below 5 eV, it stays there longest from 1.25 eV, and that stretch ends at 1.75 eV. A clear window, in which it stays under 1 just above the plasmon, is looked for only where the plasmon lies under 5 eV.", "Between 0.5 and 5 eV, a small sphere of it in water absorbs with its most prominent peak at 0.81 eV, where its cross-section for each volume is 13 μm² per μm³ and ε is −1.9 + 2.8i for the polarisation that absorbs most. By 5 eV that cross-section has risen further, to 16. The sphere's plasmon needs ε₁ near −3.5 and a small ε₂.", "From 0.36 eV to 0.62 eV, ε₁ is negative for one polarisation and positive for another, and that is the widest of several such stretches. But to count as hyperbolic it has to be larger in size than ε₂ in both, and no such range is 0.05 eV wide. Within that stretch it comes nearest at 0.52 eV, where ε is −4.0 + 7.7i across c and 7.2 + 7.4i along c.", "The remaining notes are on the crystal's structure and ground state.", "The magnetic order is undecided, since the lowest states are too close to rank with confidence."]}, "run_times": {"this_property": ["r²SCAN single point with independent-particle optics (5 atoms, 1,536 k-points, k·p interpolation between the k-points, spin-polarised): 5.0 min on 16 vCPUs (Intel Xeon)."]}}